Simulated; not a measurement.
{"formula": "Rb3InS3", "space_group": "C2/m", "property": "relaxed structure and formation energy", "method": {"name": "r²SCAN+rVV10", "program": "dft", "known_error": "On compounds with a large volume per atom in our tests, it missed measured formation enthalpies by 0.06 eV per atom and volumes by 1.7% on average. Its competing phases and elements may have used any of our builds. Put on one zero, their energies agreed within 0.13 meV per atom in nine of ten, but about one magnetic run in fifty ended in another state."}, "notes": ["A learned potential took the relaxation's first steps, and DFT finished it. No distortion of lower symmetry was looked for, except any that an order of spins or orbitals brings, so the crystal may be unstable against one.", "The hull is built from a list of measured and predicted phases of these elements, in the same method. Most of those were relaxed by a learned potential and then loosely by DFT, which in a few left the potential's cell as it was.", "A label such as Rb1 counts that element's sites, in the structure's order.", "The formation energy is relative to bcc Rb, fcc In and orthorhombic S₈.", "The gap in r²SCAN+rVV10 is typically 20 to 30% too narrow, by our tests."], "values": {"formation_energy_eV_per_atom": -1.277, "energy_above_hull_meV_per_atom": 0, "cohesive_energy_eV_per_atom": 3.33, "band_gap_eV": 2.76, "gap_is_direct": false, "least_direct_gap_eV": 2.8, "density_g_per_cm3": 3.34, "volume_Å3_per_atom": 33.24, "magnetic_order": "none", "dimensions_of_bonding": 3, "is_polar": false, "nearest_neighbours_Å": {"In–S": 2.42, "Rb–S": 3.15}, "neighbours": {"Rb1": "6 S (2 at 3.24, 2 at 3.46 and 2 at 3.51 Å) [RbS₆ octahedron, angles 71 to 102°]", "Rb2": "6 S (4 at 3.38 and 2 at 3.79 Å) and 2 In at 3.76 Å", "Rb3": "5 S (1 at 3.15, 2 at 3.39 and 2 at 3.49 Å) and 1 Rb at 3.32 Å", "In": "4 S (2 at 2.42, 1 at 2.53 and 1 at 2.54 Å) [InS₄ tetrahedron, angles 92 to 116°]", "S1": "2 In at 2.53 and 2.54 Å (88° apart) and 5 Rb (1 at 3.15, 2 at 3.46 and 2 at 3.79 Å)", "S2": "1 In at 2.42 Å and 6 Rb at 3.24 to 3.51 Å"}, "shortest_distances_of_other_pairs_Å": {"In–In": 3.54}, "lowest_mixture_of_other_formulas": [{"formula": "Rb4In2S5", "space_group": "P-1", "share_of_atoms": 0.524, "formation_energy_eV_per_atom": -1.239, "structure_is_from": "the Materials Project"}, {"formula": "Rb5InS4", "space_group": "P2_1/m", "share_of_atoms": 0.476, "formation_energy_eV_per_atom": -1.243, "structure_is_by_analogy": true}], "energy_above_that_mixture_meV_per_atom": -36}, "structure": {"cell": {"a": 8.958, "b": 13.479, "c": 7.861, "beta": 101.36}, "sites": [["Rb", "4g", 0, 0.1768, 0], ["Rb", "4h", 0, 0.2465, 0.5], ["Rb", "4i", 0.3887, 0, 0.1458], ["In", "4i", 0.176, 0, 0.6486], ["S", "4i", 0.1013, 0, 0.3213], ["S", "8j", 0.199, 0.351, 0.2228]], "relaxed_in": "r²SCAN+rVV10", "before_relaxation": {"source": "a calculated one from the Materials Project", "space_group": "C2/m", "cell": {"a": 9.009, "b": 13.665, "c": 7.933, "beta": 101.45}, "sites": [["Rb", "4g", 0, 0.1789, 0], ["Rb", "4h", 0, 0.2458, 0.5], ["Rb", "4i", 0.3878, 0, 0.145], ["In", "4i", 0.1759, 0, 0.6478], ["S", "4i", 0.1004, 0, 0.3224], ["S", "8j", 0.1987, 0.3528, 0.2245]]}}, "notes_on_the_results": {"notes": ["Through its 4 S, In shares an edge with 1 In. That count leaves out Rb.", "Learned potentials relaxed some other structures of this formula and put them higher, and DFT didn't calculate them. The nearest is in space group C2/c, and is estimated to lie about 65 meV per atom higher.", "The relaxed crystal is itself among the listed phases, one from the Materials Project, and the Materials Project or the COD lists a sample in its space group.", "No moments survive from a start with parallel spins.", "The band gap is indirect, from the zone-boundary point k = (0, 1, 0) to Γ. The least direct gap lies at Γ. Here k is in the reciprocal axes of the conventional cell."]}, "run_times": {"relaxation_and_ground_state": ["r²SCAN+rVV10 single point, 2 runs (14 atoms): 8 s (3×3×3 k-mesh, spin-polarised) and 8 s (96 k-points) on 16 vCPUs (AMD EPYC).", "r²SCAN+rVV10 relaxation (14 atoms, 3×3×3 k-mesh, 5 steps): 10 s on 16 vCPUs (AMD EPYC).", "r²SCAN+rVV10 single point with band energies, 2 runs (14 atoms, 3×3×3 k-mesh): 5 s (bands at 21 k-points) and 15 s (bands at 68 k-points) on 16 vCPUs (AMD EPYC).", "Together these used 12 vCPU-minutes."]}}